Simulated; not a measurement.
{"defect": "In in place of Al", "place": "0.0 Å into the amorphous InGa₃Zn₂O₈ from interface 2, amorphous InGa₃Zn₂O₈ over amorphous Al₂O₃", "stack": "amorphous Al₂O₃ on amorphous InGa₃Zn₂O₈", "series": ["In on the Al site of amorphous Al₂O₃ in a stack of amorphous Al₂O₃ on amorphous InGa₃Zn₂O₈, by its depth at interface 2, amorphous InGa₃Zn₂O₈ over amorphous Al₂O₃"], "model": "The clean cell has 270 atoms and is 11.0 × 11.0 Å in the plane. It repeats 14 Å of amorphous InGa₃Zn₂O₈ and 11 Å of amorphous Al₂O₃, with no vacuum. The periodic stack has 14 Å of amorphous InGa₃Zn₂O₈ and 11 Å of amorphous Al₂O₃, with two abrupt interfaces and no hydrogen. Both glasses were melted and quenched together, with walls to keep their cations from mixing, on the learned potential NEP89, and then annealed on the learned potential PET-MAD, while a restraint kept the layers from polarising along the normal. This one was chosen from 8 that r²SCAN relaxed, by their energies, gaps, built-in fields and odd coordinations. It was quenched as InGaZnO₄, and Ga then replaced half of the In, evenly in depth and on the sites with fewer neighbours. r²SCAN aged it by keeping whichever of 1022 local disturbances lowered it, and relaxed its atoms and its period at a fixed area. The glass rearranged on that replacement, with atoms moving by up to 2.2 Å, so a site may have other neighbours than in the InGaZnO₄ stack. It is one model of many possible local structures.", "method": "Plane-wave PAW DFT in our DFT code, with waves that fade out about a cutoff of 510 eV and end at 561, the one k-point (¼, ¼, ¼) and 0.01 eV of Gaussian smearing. The meta-GGA r²SCAN and the screened hybrid HSE06 each relaxed all the atoms, at a fixed lattice. The learned potential PET-MAD, which knows no charge, relaxed 42 starts near this site and proposed 9 forms. Rough neutral single points, and then the relaxed states' orbitals, suggested which charges could be stable with the Fermi level between about 0.0 and 4.5 eV on HSE06's scale below. No charge past ±4 was tried, nor past ±2 in a cell that differs from the clean one only by an O atom or an added H. r²SCAN relaxed the likeliest forms, and some that were built by rule, with the charge +2, +1, 0 or −1. In each charge that it held, it also relaxed any new form among the lowest two that another learned potential found from those forms and 32 or more distortions. That search had two rounds, whose starts and forms are counted together, repeats included. The second had more and other distortions, and handed up to twice as many forms to r²SCAN. HSE06 relaxed the lowest of them and further starts, with the charge +2, +1, 0 or −1. Each charge's lowest state was then solved again, in every functional, with a free spin and a search for lower electronic states. A charge counts only if it stays at the defect. Its periodic images are removed by this study's own solution of Komsa and Pasquarello's model, with a Gaussian charge and a fitted dipole between layers of calculated permittivity, lined up at the far atoms. As a check, HSE06 relaxed each state again in a cell of twice the area, without that search. A layer's band edges are calculated apart, in the same functional on a k-mesh, and lined up by the potential at its inner atoms. They are the bulk material's, and lack a thin layer's confinement, though a monolayer's are those of the lone sheet. A crystal's have r²SCAN's shift from spin–orbit coupling, which nothing else has, and a glass's lie in the tails of its bands. No energy has vibrations or temperature.", "known_errors": "Against 10 measured levels of dangling bonds at Si and SiC under SiO₂, HSE06 was 0.58 eV off on average (28% of the gap). That failed our check, as it did no better between like cases than predicting no change. On Si its +1/0 levels were on average 0.31 eV too low (28%), and its 0/−1 levels 0.13 eV too high (12%). On SiC those of a C adatom over a second-layer C, which may not be the measured centre, were 2.01 eV too high (62%). Against 46 measured levels of main-group defects in bulk crystals, placed in the middle of such stacks' channels, HSE06 gave a value for 43, and was 0.13 eV off on average (7% of the gap). That missed our marks, but beat predicting no change between like cases. Against 24 measured levels of transition metals placed likewise, HSE06 was 0.18 eV off on average (13% of the gap). That passed our check. Against 9 measured levels in insulators, which are less surely assigned, HSE06 gave a value for 7, and was 0.54 eV off on average (8% of the insulator's calculated gap), mostly too low. That missed our marks, but beat predicting no change between like cases. Against 36 measured valence offsets at insulators, HSE06 was 0.73 eV off on average (36% of their size), mostly too low. That missed our marks, but beat predicting no change between like cases. HSE06's isotropic hyperfine couplings were a median of 22% from 9 measured ones. That missed our marks, but beat predicting no change between like cases. A 4×4 k-mesh moved r²SCAN's formation energies of seven defects by up to 0.03 eV (about 1%) in a stack on Si that is 12 Å wide, and a Si vacancy's by 0.18 eV (about 5%) in one of 11 Å. The search for forms had one round unless the method says two, and it can miss a lower one, above all in a glass. After one round, a harder search put some charge over 0.1 eV lower in r²SCAN in 18 of 70 random defects, by 0.55 eV on average (19% of those formation energies) and up to 1.3. After two, a third round did so in 8 of 50 others, by 0.47 eV on average (23% of those formation energies) and up to 1.0. A state with fewer than two unpaired electrons had our DFT code's light search for lower electronic states, and its standard one lowered none of 180 such states. In 139 defects, VASP's r²SCAN levels on the same structures differed by 0.02 eV on average (0.8% of the first layer's HSE06 gap).", "notes": ["In HSE06's charge +2 the stack's own anions have bonded to each other (O73–O135), which takes two holes. A level that makes such a bond may be the stack's own, and the search reaches it beside only some defects.", "In a cell of twice the area, charge +2 relaxed to other bonds, which is part of its change there.", "A level within about 1 eV of an edge of amorphous InGa₃Zn₂O₈ may be that of a carrier which the glass traps by itself, beside the defect.", "In HSE06 the valence band of amorphous Al₂O₃ reaches into the gap of amorphous InGa₃Zn₂O₈, to 0.37 eV, so a level or a Fermi level under that lies in that band."], "conventions": "Edges, levels and orbitals count from each functional's own valence edge of amorphous InGa₃Zn₂O₈, where that layer comes nearest to the defect. A formation energy has the Fermi level there, and exchanges atoms with tetragonal In and fcc Al. A solid element has its r²SCAN structure, a dense k-mesh, and no spin unless it's Cr, Mn, Fe, Co or Ni. A hybrid's energy for a metal is a doubtful zero, as the program often warned there of an unstable state, and its search lowered Co and Ni by 0.1 to 0.3 eV an atom. Atoms keep their numbers in the clean stack. The near atoms' places count from the defect's centre, with z across the layers. Each is at its periodic image nearest that, so a bond may cross the cell's edge. An IAO charge is an atom's charge in our DFT code's intrinsic atomic orbitals. A distortion includes any shift of whole layers against each other, which so small a cell can exaggerate.", "the_site_in_the_clean_stack_in_HSE06": {"atoms": [{"atom": "Al181", "bonds_angstrom": ["O 1.761", "O 1.762", "O 1.780", "O 1.795"], "bond_angles_degrees": [100.3, 102.0, 104.8, 108.5, 113.7, 128.0], "iao_charge": 1.33}]}, "band_edges_eV": {"HSE06": {"amorphous InGa₃Zn₂O₈": {"valence": 0.0, "conduction": 2.86}, "amorphous Al₂O₃": {"valence": 0.37, "conduction": 5.81}}, "HISS": {"amorphous InGa₃Zn₂O₈": {"valence": 0.0, "conduction": 3.81}, "amorphous Al₂O₃": {"valence": 0.34, "conduction": 6.84}}, "TASK": {"amorphous InGa₃Zn₂O₈": {"valence": 0.0, "conduction": 2.71}, "amorphous Al₂O₃": {"valence": 0.27, "conduction": 6.39}}, "r²SCAN": {"amorphous InGa₃Zn₂O₈": {"valence": 0.0, "conduction": 1.71}, "amorphous Al₂O₃": {"valence": 0.34, "conduction": 4.71}}}, "lowest held charges as the Fermi level rises through the gap of amorphous InGa₃Zn₂O₈": {"HSE06": ["+2", "0"], "HISS": ["+2", "0"], "TASK": ["+1", "0"], "r²SCAN": ["+1", "0"]}, "charge_transition_levels": [{"charges": "+2/+1", "eV": {"HSE06": 1.13, "HISS": 1.74, "TASK": -0.25}, "against amorphous InGa₃Zn₂O₈": {"in the gap": ["HSE06", "HISS"], "under the valence edge": ["TASK"]}, "in_HSE06": {"both_charges_can_be_the_lowest": false, "mass_weighted_distortion_angstrom_root_u": 7.1, "note": "The two charges differ in their bonds, so the distortion and any relaxation energy include that rebonding, which may have a barrier.", "from the edges of amorphous InGa₃Zn₂O₈, eV": {"over_valence": 1.13, "under_conduction": 1.73}, "from the edges of amorphous Al₂O₃, eV": {"over_valence": 0.76, "under_conduction": 4.68}, "eV in a cell of twice the area": 1.12}}, {"charges": "+2/0", "eV": {"HSE06": 1.09, "HISS": 1.59, "TASK": -0.04}, "against amorphous InGa₃Zn₂O₈": {"in the gap": ["HSE06", "HISS"], "under the valence edge": ["TASK"]}, "in_HSE06": {"both_charges_can_be_the_lowest": true, "mass_weighted_distortion_angstrom_root_u": 10.0, "note": "The two charges differ in their bonds, so the distortion and any relaxation energy include that rebonding, which may have a barrier.", "from the edges of amorphous InGa₃Zn₂O₈, eV": {"over_valence": 1.09, "under_conduction": 1.77}, "from the edges of amorphous Al₂O₃, eV": {"over_valence": 0.72, "under_conduction": 4.72}, "eV in a cell of twice the area": 1.08}}, {"charges": "+1/0", "eV": {"HSE06": 1.05, "HISS": 1.45, "TASK": 0.16, "r²SCAN": 0.32}, "against amorphous InGa₃Zn₂O₈": {"in the gap": ["HSE06", "HISS", "TASK", "r²SCAN"]}, "in_HSE06": {"both_charges_can_be_the_lowest": false, "mass_weighted_distortion_angstrom_root_u": 4.6, "note": "The two charges differ in their bonds, so the distortion and any relaxation energy include that rebonding, which may have a barrier.", "from the edges of amorphous InGa₃Zn₂O₈, eV": {"over_valence": 1.05, "under_conduction": 1.81}, "from the edges of amorphous Al₂O₃, eV": {"over_valence": 0.67, "under_conduction": 4.76}, "at the fixed atoms of charge +1": {"vertical_level_eV": 2.87, "relaxation_energy_eV": 1.82}, "eV in a cell of twice the area": 1.04}}], "U = E(q+1) + E(q−1) − 2E(q), in eV, by q": {"+1": {"HSE06": -0.09, "HISS": -0.3, "TASK": 0.4}}, "charge_states": [{"charge": "+2", "formation_energy_eV": {"HSE06": 2.11, "HISS": 1.22}, "in_HSE06": {"net_spin_moment_mu_B": 0, "atoms": [{"atom": "In271", "bonds_angstrom": {"O114": 2.0, "O208": 2.072, "O194": 2.144, "O135": 2.184, "O67": 2.237}, "iao_charge": 1.3}, {"atom": "O82", "bonds_angstrom": {"Al172": 1.887, "Al153": 1.918, "Al171": 2.098, "Al176": 2.113}, "bond_angles_degrees": [87.6, 90.1, 94.9, 96.5, 97.7, 172.7], "iao_charge": -0.87, "iao_charge_in_the_clean_stack": -0.87}, {"atom": "Al149", "bonds_angstrom": {"O105": 1.736, "O134": 1.757, "O204": 1.757, "O130": 1.788}, "bond_angles_degrees": [92.7, 94.1, 114.6, 115.3, 117.3, 118.7], "iao_charge": 1.31, "iao_charge_in_the_clean_stack": 1.29}, {"atom": "Al165", "bonds_angstrom": {"O212": 1.761, "O244": 1.817, "O97": 1.818, "O251": 1.831}, "bond_angles_degrees": [95.6, 101.9, 104.3, 104.6, 121.3, 126.0], "iao_charge": 1.39, "iao_charge_in_the_clean_stack": 1.35}, {"atom": "O222", "bonds_angstrom": {"Al177": 1.724, "Al162": 1.775, "Al170": 2.02}, "bond_angles_degrees": [94.6, 129.0, 135.0], "iao_charge": -0.91, "iao_charge_in_the_clean_stack": -0.91}], "new_bonds_angstrom": {"O67–In271": 2.24, "O73–O135": 1.46, "O82–Al176": 2.11, "O114–In271": 2.0, "O135–In271": 2.18, "Al170–O222": 2.02, "O194–In271": 2.14, "O208–In271": 2.07}, "broken_bonds_angstrom": {"O82–Al149": 2.67, "Al165–O222": 2.75}, "largest_move_of_a_host_atom_angstrom": {"within 5 Å": 0.84, "beyond": 0.44}, "included_correction_for_periodic_images_eV": 0.27, "near_atoms_angstrom": {"In271": [0.17, 0.1, 0.08], "O208": [-1.33, 1.02, -1.02], "O135": [-1.29, -1.52, 0.02], "O194": [1.17, -1.23, -1.28], "O114": [1.55, 1.55, 0.07], "O67": [0.32, -0.15, 2.29], "O73": [-1.48, -1.72, -1.42], "Al166": [-2.4, -0.14, -1.79], "Al160": [0.16, -2.52, -1.85], "Ga28": [3.08, 0.99, 0.93], "Al185": [-1.2, 2.6, -1.79], "Al177": [2.82, -0.76, -1.78], "Zn48": [1.51, -1.83, 2.62], "Ga34": [-1.11, -0.88, 3.25], "Ga5": [-1.34, -3.34, 0.92], "Zn46": [1.28, 3.44, 0.89], "Ga32": [-3.53, -1.14, 0.99], "O244": [0.58, -3.39, -3.33], "O222": [3.64, -2.18, -2.32], "O97": [2.61, -4.37, -1.54], "Al165": [2.17, -4.28, -3.3], "Al170": [4.34, -3.85, -1.43], "O251": [1.62, 4.98, -3.44], "Al162": [4.52, -2.45, -3.84], "O212": [3.12, -3.51, -4.57], "Al176": [-5.39, -3.92, -7.11], "Al171": [3.23, -4.68, -8.95], "Al153": [-4.11, -3.14, -9.47], "O82": [5.19, -3.98, -9.19], "O134": [2.88, -4.23, -10.76], "Al172": [-5.22, 5.25, -9.51], "Al149": [4.36, -4.21, -11.71], "O105": [4.94, -2.62, -12.12], "O130": [4.29, -4.72, 11.93], "O204": [-5.4, -5.38, -11.28]}}, "change of HSE06's formation energy in a cell of twice the area, eV": 0.0}, {"charge": "+1", "formation_energy_eV": {"HSE06": 3.24, "HISS": 2.96, "r²SCAN": 3.75}, "in_HSE06": {"net_spin_moment_mu_B": 1, "atoms": [{"atom": "In271", "bonds_angstrom": {"O114": 2.008, "O135": 2.069, "O208": 2.083, "O194": 2.118, "O67": 2.343}, "iao_charge": 1.29}, {"atom": "O73", "bonds_angstrom": {"Al160": 1.771, "Al166": 1.79}, "bond_angles_degrees": [138.6], "iao_charge": -0.62, "iao_charge_in_the_clean_stack": -0.95}, {"atom": "O135", "bonds_angstrom": {"Ga5": 1.947, "In271": 2.069, "Ga32": 2.093}, "bond_angles_degrees": [94.8, 127.7, 131.2], "iao_charge": -0.66, "iao_charge_in_the_clean_stack": -0.84}, {"atom": "O82", "bonds_angstrom": {"Al172": 1.881, "Al153": 1.908, "Al171": 2.137, "Al176": 2.149}, "bond_angles_degrees": [87.0, 90.2, 92.7, 96.6, 96.8, 173.0], "iao_charge": -0.87, "iao_charge_in_the_clean_stack": -0.87}, {"atom": "Al149", "bonds_angstrom": {"O105": 1.737, "O204": 1.758, "O134": 1.759, "O130": 1.795}, "bond_angles_degrees": [92.7, 92.8, 114.4, 116.4, 116.5, 118.9], "iao_charge": 1.3, "iao_charge_in_the_clean_stack": 1.29}], "new_bonds_angstrom": {"O67–In271": 2.34, "O82–Al176": 2.15, "O114–In271": 2.01, "O135–In271": 2.07, "O194–In271": 2.12, "O208–In271": 2.08}, "broken_bonds_angstrom": {"O82–Al149": 2.57}, "largest_move_of_a_host_atom_angstrom": {"within 5 Å": 0.7, "beyond": 0.24}, "hirshfeld_spins": {"O73": 0.56, "O135": 0.35}, "hyperfine_couplings_MHz": [{"atom": "O73", "isotope": "O-17", "isotropic": -59.1, "principal_values": [-258.5, 40.1, 41.0]}, {"atom": "O135", "isotope": "O-17", "isotropic": -85.6, "principal_values": [-210.7, -23.3, -22.9]}, {"atom": "In271", "isotope": "In-115", "isotropic": -85.8, "principal_values": [-88.9, -85.1, -83.4]}, {"atom": "Al160", "isotope": "Al-27", "isotropic": -20.9, "principal_values": [-22.5, -21.0, -19.1]}], "localised_orbitals": [{"eV": 2.31, "spin": "down", "filling": 0.0, "share_on_the_near_atoms": 0.89, "largest_shares": {"O73": 0.52, "O135": 0.32}}], "included_correction_for_periodic_images_eV": 0.05, "near_atoms_angstrom": {"In271": [0.04, 0.05, 0.11], "O208": [-1.36, 1.01, -1.1], "O135": [-1.42, -1.4, 0.34], "O194": [1.07, -1.2, -1.26], "O114": [1.48, 1.44, 0.07], "O67": [0.33, -0.16, 2.42], "Al166": [-2.41, -0.24, -1.8], "O73": [-1.59, -1.84, -1.79], "Al160": [0.06, -2.49, -1.86], "Ga28": [3.03, 0.9, 0.91], "Al177": [2.68, -0.77, -1.82], "Al185": [-1.21, 2.6, -1.84], "Zn48": [1.54, -1.8, 2.66], "Ga34": [-1.12, -0.96, 3.28], "Zn46": [1.18, 3.31, 0.82], "Ga5": [-1.31, -3.25, 0.93], "Ga32": [-3.4, -1.13, 0.96], "Al176": [-5.4, -3.89, -7.13], "Al171": [3.22, -4.67, -8.97], "Al153": [-4.09, -3.11, -9.48], "O82": [5.22, -3.96, -9.25], "O134": [2.89, -4.22, -10.76], "Al172": [-5.19, 5.28, -9.52], "Al149": [4.39, -4.19, -11.67], "O105": [4.95, -2.6, -12.09], "O130": [4.3, -4.7, 11.96], "O204": [-5.37, -5.38, -11.3]}}, "change of HSE06's formation energy in a cell of twice the area, eV": -0.01, "higher_forms_without_the_electronic_search": {"r²SCAN": [{"eV_higher": 0.26, "net_spin_moment_mu_B": 1, "new_bonds_angstrom": {"O67–In271": 2.32, "O82–Al176": 2.15, "O114–In271": 2.02, "O135–In271": 2.06, "Al160–O236": 1.84, "O194–In271": 2.12, "O208–In271": 2.13}, "broken_bonds_angstrom": {"O82–Al149": 2.59, "O89–Al160": 2.95}}]}}, {"charge": "0", "formation_energy_eV": {"HSE06": 4.29, "HISS": 4.41, "r²SCAN": 4.07}, "in_HSE06": {"net_spin_moment_mu_B": 0, "atoms": [{"atom": "In271", "bonds_angstrom": {"O135": 2.005, "O114": 2.008, "O208": 2.07, "O194": 2.095}, "bond_angles_degrees": [93.3, 93.5, 100.0, 102.4, 104.5, 156.0], "iao_charge": 1.29}], "new_bonds_angstrom": {"O114–In271": 2.01, "O135–In271": 2.01, "O194–In271": 2.09, "O208–In271": 2.07}, "largest_move_of_a_host_atom_angstrom": {"within 5 Å": 0.49, "beyond": 0.17}, "included_correction_for_periodic_images_eV": 0.0, "near_atoms_angstrom": {"In271": [0.0, 0.0, 0.0], "O135": [-1.37, -1.26, 0.74], "O114": [1.45, 1.39, 0.08], "O208": [-1.38, 0.97, -1.2], "O194": [1.07, -1.22, -1.32], "O67": [0.4, -0.18, 2.62], "Al166": [-2.41, -0.34, -1.87], "O73": [-1.57, -1.83, -1.98], "Al160": [-0.01, -2.48, -1.92], "Ga28": [3.02, 0.9, 0.91], "Al177": [2.69, -0.77, -1.84], "Al185": [-1.23, 2.58, -1.87], "Zn46": [1.11, 3.25, 0.78], "Ga34": [-1.14, -1.01, 3.2], "Ga5": [-1.28, -3.18, 0.96], "Zn48": [1.59, -1.77, 2.72], "Ga32": [-3.34, -1.07, 0.99]}}, "change of HSE06's formation energy in a cell of twice the area, eV": -0.02, "higher_forms_without_the_electronic_search": {"r²SCAN": [{"eV_higher": 0.33, "net_spin_moment_mu_B": 0, "new_bonds_angstrom": {"O114–In271": 2.02, "O135–In271": 2.0, "Al160–O236": 1.87, "O194–In271": 2.11, "O208–In271": 2.12}, "broken_bonds_angstrom": {"O89–Al160": 3.03}}]}}], "to_add_to_HSE06's_formation_energies_eV": {"with Al from amorphous Al₂O₃ that is in equilibrium with the element O": -7.49}, "charges_tried_and_not_held": {"HSE06": {"−1": "an electron lay in the stack's own empty states, wholly or in part"}, "r²SCAN": {"+2": "a hole lay in the stack's own filled states, wholly or in part", "−1": "an electron lay in the stack's own empty states, wholly or in part"}}, "agreement_of_the_functionals": {"formation_energies_of_one_sign": "3 of 3"}, "run_times": ["r²SCAN relaxation in our DFT code, 11 runs (270 atoms): 85 to 894 s each on 16 vCPUs (AMD EPYC, Intel Xeon).", "search of the defect's forms with the learned potential PET-MAD, 2 runs (270 atoms): 288 to 350 s each on 16 vCPUs (AMD EPYC).", "r²SCAN single point with a search for lower states in our DFT code, 3 runs (270 atoms): 137 to 278 s each on 16 vCPUs (AMD EPYC).", "r²SCAN rough single points on the proposed forms in our DFT code, 3 runs (270 atoms): 61 to 225 s each on 16 vCPUs (Intel Xeon).", "relaxations with a learned potential, and not DFT, 4 runs (270 atoms): 9 to 18 s each on one shared H100.", "r²SCAN relaxation in our DFT code, 4 runs (270 atoms): 13 to 31 s each on one H100.", "HSE06 relaxation in our DFT code, 2 runs (270 to 540 atoms): 25 to 29 s each on one H200.", "HSE06 single point with a search for lower states in our DFT code (270 atoms): 588 s on 32 vCPUs (AMD EPYC).", "HSE06 relaxation in our DFT code, 2 runs (270 atoms): 572 to 1,186 s each on 32 vCPUs (AMD EPYC, Intel Xeon).", "HSE06 relaxation in our DFT code, 2 runs (270 atoms): 730 to 1,578 s each on 16 vCPUs (AMD EPYC, AMD EPYC 9755).", "HSE06 single point with a search for lower states in our DFT code, 4 runs (270 atoms): 37 to 43 s each on one H100.", "HISS single point with a search for lower states in our DFT code, 3 runs (270 atoms): 51 to 60 s each on one H100.", "HISS single point with a search for lower states in our DFT code (270 atoms): 559 s on 32 vCPUs (AMD EPYC).", "TASK single point with a search for lower states in our DFT code, 3 runs (270 atoms): 13 to 17 s each on one H100.", "TASK single point with a search for lower states in our DFT code (270 atoms): 145 s on 16 vCPUs (AMD EPYC).", "HSE06 relaxation in our DFT code, 3 runs (540 atoms): 43 to 111 s each on one H100."]}